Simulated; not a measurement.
{"formula": "KRuCl4", "space_group": "P-1", "property": "orbital make-up of the electronic states", "method": {"name": "r²SCAN+rVV10, with Löwdin's projections of the states", "program": "our DFT code", "known_error": "In our tests on 61 crystals, our DFT code and VASP agreed within 0.05 eV on a centre and 1 point on a share nine times in ten, but another choice of orbitals often changes a share by 10 to 60% of itself, and typically moves a centre by 0.1 eV, or by 0.3 for an early metal's d and 0.7 for a metal's p."}, "notes": ["Our DFT code projects the states on free atoms' orbitals, made orthogonal by Löwdin's method, and our own script averages over energy, so counts and shares are approximate.", "A shell's centre is the mean energy of the middle 80% of its filled states, over all its element's atoms, and its marks are the means around their 10% and 90% points. Its count includes its share of the bonds, so a formally empty shell has one too.", "Energies are from the valence-band top, and states are counted down to −12 eV, or −17 for K 3p and Cl 3p. A shell may have gaps between its marks, so its centre is a mean and needn't be a level. Weight in a distant band can pull a mark far out, and the centre too.", "The shares of the highest filled and the lowest empty state are means over any states that are degenerate with them. Those within 0.3 eV can differ, since a flatter band nearby can outweigh that state.", "The rest of the states lies in shells that aren't named, such as most elements' outer s, or in no orbital, as between the atoms. Most metals' empty p shells aren't projected on, so their neighbours' counts and shares take in part of that weight.", "The remaining notes are on the crystal's structure and ground state.", "Without a U, the gap in r²SCAN+rVV10 of a compound with moments on an open d shell can be several times too narrow.", "r²SCAN+rVV10 can choose the wrong magnetic order, or give one to a crystal that really has none."], "caution": "The crystal's structure or ground state is in some doubt; see the notes after the results.", "structure": {"cell": {"a": 6.073, "b": 6.848, "c": 7.935, "alpha": 101.02, "beta": 102.82, "gamma": 108.79}, "sites": [["K", "2i", 0.234, 0.1352, 0.3628], ["Ru", "2i", 0.3181, 0.5983, 0.1076], ["Cl", "2i", 0.0145, 0.7422, 0.017], ["Cl", "2i", 0.2354, 0.6061, 0.3831], ["Cl", "2i", 0.3725, 0.0603, 0.7605], ["Cl", "2i", 0.399, 0.5679, 0.8274]], "relaxed_in": "r²SCAN+rVV10", "starting_structure": "a calculated one from the Alexandria database"}, "values": {"filled_shells": {"K 3p": {"electrons_per_atom": 6.0, "centre_eV": -13.03, "lower_mark_eV": -13.1, "upper_mark_eV": -13.0}, "Ru 4d": {"electrons_per_atom": 6.6, "centre_eV": -2.32, "lower_mark_eV": -5.3, "upper_mark_eV": -0.2}, "Cl 3p": {"electrons_per_atom": 5.4, "centre_eV": -3.42, "lower_mark_eV": -5.4, "upper_mark_eV": -1.6}}, "shares_within_0.3_eV_of_the_valence_band_top_percent": {"Ru 4d": 74, "Cl 3p": 25, "the rest": 2}, "shares_within_0.3_eV_of_the_conduction_band_bottom_percent": {"Ru 4d": 76, "Cl 3p": 22, "the rest": 2}, "shares_of_the_highest_filled_state_percent": {"Ru 4d": 73, "Cl 3p": 26, "the rest": 1}, "shares_of_the_lowest_empty_state_percent": {"Ru 4d": 74, "Cl 3p": 23, "the rest": 3}}, "ground_state": {"method": "r²SCAN+rVV10", "program": "our DFT code", "energy_above_hull_meV_per_atom": 19, "magnetic_order": "antiferromagnetic"}, "notes_on_the_results": {"notes": ["The highest energy at which K 3p holds most of the states is −12.95 eV, and the next band begins 7.00 eV above that.", "The remaining notes are on the crystal's structure and ground state.", "The crystal's relaxation began in space group C2/c with 12 atoms in the primitive cell, and didn't keep that symmetry.", "The ground state leaves out spin–orbit coupling, which is strong on Ru, and can change or remove the moments, and with them the order and any gap."]}, "run_times": {"this_property": ["Our DFT code, r²SCAN+rVV10 single point with density of states (24 atoms, 75 k-points, 360-point k-mesh for the density of states, spin-polarised): 16 min on 16 vCPUs (Intel Xeon)."]}}